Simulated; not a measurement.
{"formula": "SrTa2O6", "space_group": "Pnma", "property": "vacancy", "of": {"defect": "Sr vacancy", "charge": 0}, "method": {"name": "r²SCAN supercell, relaxed in a fixed cell", "program": "dft", "known_error": "In 25 pure metals the vacancy's energy was 0.3 eV from the measured one on average and up to 1.1 eV off, and five vacancies other than O's in compounds with a gap were 0.2 to 1.1 eV too low; no alloy or metallic compound was checked, and of magnetic compounds only two oxides, whose O vacancies were 0.3 and 0.9 eV too high."}, "notes": ["It is in a supercell of 72 atoms that repeats every 9.5 Å.", "In the compound the chemical potential of Sr is at most its element's, and wherever it is lower, the vacancy costs less by as much.", "Only the neutral defect was calculated, though in a crystal with a gap a charged one may cost less.", "The values leave out spin–orbit coupling.", "The remaining notes are on the crystal's structure and ground state.", "In a wide-gap oxide of Ti, V, Nb, Ta, Mo or W, the gap in r²SCAN is typically 0 to 15% below the measured edge of absorption, by our tests."], "caution": "Some of these results are doubtful; see the notes after them.", "values": {"formation_energy_with_its_atom_put_in_its_element_eV": 11.14, "the_same_with_no_atom_moved_eV": 11.84, "element_as": "fcc Sr (space group Fm-3m, ferromagnetic in r²SCAN, unlike the real metal; the moments lower that metal by about 8 meV per Sr atom)", "change_of_net_moment_muB": 2.0}, "structure": {"cell": {"a": 11.044, "b": 7.638, "c": 5.625}, "sites": [["Sr", "4c", 0.0394, 0.25, 0.0378], ["Ta", "8d", 0.1426, 0.5043, 0.5354], ["O", "4c", 0.1461, 0.25, 0.4695], ["O", "4c", 0.3702, 0.25, 0.1384], ["O", "8d", 0.0242, 0.5337, 0.2819], ["O", "8d", 0.2134, 0.0489, 0.859]], "relaxed_in": "r²SCAN", "starting_structure": "a measured one from the Crystallography Open Database"}, "ground_state": {"method": "r²SCAN", "program": "dft", "energy_above_hull_meV_per_atom": 0, "magnetic_order": "none"}, "notes_on_the_results": {"notes": ["Relaxing moves the nearest atoms: 8 O by between 0.03 Å inwards and 0.29 Å outwards.", "The crystal's gap in r²SCAN is 3.83 eV, and the vacancy leaves 2.0 empty states in it, about 0.8 eV above the valence band.", "Many real oxides, nitrides and halides trap a hole on one or two anions beside a cation's vacancy, and a functional without exact exchange tends to spread it. So such a vacancy's empty levels may lie much deeper in the gap, and nothing here shows that it is a shallow acceptor.", "A learned potential (PET-OMat) gave DFT its first guess, and found no other low minimum by pushing the atoms around this vacancy. Four further starting structures for DFT had a new bond between two of the vacancy's anions. Those gave no clearly lower form. Also relaxed: the same site from a starting structure with bonded anions, 0.23 eV higher (its largest move is O's 1.16 Å, its shortest new contact is O–O at 1.48 Å and its highest filled level lies about 0.4 eV above the valence band); the same site from a starting structure with bonded anions, 0.29 eV higher (its largest move is O's 1.09 Å, its shortest new contact is O–O at 1.49 Å and its highest filled level lies about 0.4 eV above the valence band); the same site from a starting structure with bonded anions, 0.61 eV higher (its largest move is O's 1.45 Å, its shortest new contact is O–O at 1.47 Å and its highest filled level lies about 0.5 eV above the valence band); the same site from a starting structure with bonded anions, 0.66 eV higher."]}, "run_times": {"this_property": ["The learned potential PET-OMat, relaxations of a supercell with a vacancy (71 atoms, 1 defect position): 85 s on 16 vCPUs (Intel Xeon).", "r²SCAN relaxation in a fixed cell, 7 runs (8 k-points): from 29 s (71 atoms, 5 steps) to 2.5 min (71 atoms, spin-polarised, 14 steps) on 16 vCPUs (AMD EPYC), summing to 6.8 min.", "r²SCAN single point, 14 runs (71 atoms, spin-polarised): from 29 s (8 k-points) to 61 s (16 k-points) on 16 vCPUs (AMD EPYC), summing to 9.4 min.", "r²SCAN single point, 2 runs (36 atoms): 17 s (16 k-points) and 26 s (32 k-points) on 4 vCPUs (AMD EPYC).", "Together these used 4.7 vCPU-hours.", "Its runs, timed or not, include those on the perfect crystal, but not any shared ones behind its element's energy."]}}